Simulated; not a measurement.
{"title": "A matched pair for the selective deposition of Ru: RuO₄, with no inhibitor, on Ru(0001) and on H-terminated cristobalite", "precursor": "RuO₄ [ruthenium tetroxide]", "co-reactant": "H₂ [hydrogen]", "series": ["Selective deposition: each precursor, with no inhibitor, on two surfaces. The first is bare Ru(0001), and the second is α-cristobalite SiO₂(101) with 4.9 Si–H per nm²", "Selective deposition: RuO₄ [ruthenium tetroxide], with no inhibitor, on two surfaces. The first is bare Ru(0001), and the second is each member in turn"], "method": "Plane-wave PAW DFT, on periodic slabs. Learned potentials quenched any glass and proposed the poses and paths, and r²SCAN+rVV10 refined the lowest, so it gives the structures, bond lengths and charges. The other functionals' energies are single points on those structures, with hybrids only where the slab has a gap. A lower pose or path may exist, and only a few sorts of first reaction were searched.", "known_errors": "Such calculations failed our test of whether they predict a measured selectivity. A kinetic rule, which we fixed beforehand, turned their energies into a call of growth on one surface, on the other, or with no selectivity. It was right for 22 of 50 published cases (44%), where always saying “no selectivity” is right for 25. Of the 25 selective cases it got 6 and had 3 backwards, and it called 9 of the other 25 selective. Where all the functionals agreed it was right for 19 of 38. On 24 further cases it got 11, as does that same guess. This tests the slabs, the energies and that rule together, and says nothing of any one energy's accuracy. The simpler comparisons of rates that are given here weren't tested themselves, and neither they nor the methods' agreement should be read as a forecast of whether or where a film grows. Each surface is one small, ideal patch, which is taken to stay as it is. A rate is that of the most reactive site that was found, however scarce, so a face with few such sites can seem as reactive as one with many. Steps, grain boundaries, dirt, later reactions, the precursor's decomposition in the gas and the growth of nuclei are left out, so a ratio of first steps' rates isn't a film's selectivity. This method's transition states missed our check against measurements: r²SCAN+rVV10 put 18 of 19, mostly of small molecules on silicon and metals, lower against the gas than experiments do, and was off by 0.38 eV on average (76% of their mean size, or 3.7 decades in a rate at 250 °C), and rev-vdW-DF2 by 0.30 eV (59%). A second check judged r²SCAN+rVV10's mean errors by pass marks that we fixed beforehand. Its measurements are mostly of small molecules, and its desorptions mostly of weakly bound ones, near 200 K. The 55 free-energy barriers to desorption from metals were 22% off, mostly too high, which passes, but is no better than guessing one value for all (rev-vdW-DF2 was 30% off, mostly too low, and misses). Without Au and Ag r²SCAN+rVV10's error is 32%, which would miss. The 31 on bare oxides and graphite were 18% off, which passes (rev-vdW-DF2 was 29% off, and misses). The 20 prefactors of desorption were 1.5 decades off, mostly too high, which only just passes, but is no better than guessing one value for all. The 16 free-energy barriers to a first reaction on metals were 26% off, mostly too low, which misses (rev-vdW-DF2 was 26% off, mostly too low, and misses). The 14 free-energy barriers to a layer's decomposition on metals were 51% off, mostly too high, which misses, and is no better than guessing one value for all (rev-vdW-DF2 was 50% off, and misses). The worst was four times too high, in a perfect layer that left its fragments no free site, and 3 more layers gave no value. The 10 chances that a precursor reacts at a collision were 4.2 decades off, too high in 8, which misses, and is no better than guessing one value for all (rev-vdW-DF2 was 4.0 decades off, too high in 8, and misses). About half of those references are our estimates from the dose that saturates a face, whereas the calculation is for its best site. The 12 chances that H₂ or CH₄ reacts at a collision with a metal were 1.6 decades off, too high in 12, which passes (rev-vdW-DF2 was 1.0 decades off, too high in 10, and passes). The 43 full layers' densities were 27% off, which misses. On metals the outcome was right for 42 of 43 molecules that react on heating, and 18 of 27 that leave whole, which misses. Another 5 of its slowest cases hadn't ended. No rate was checked for a precursor of Mo, Ru or Hf, on a native oxide, or for any precursor on a layer.", "definitions": "Energies are electronic ones, in eV, with no zero-point term. A binding energy, a top and a reaction energy count from the surface and the molecule apart, and are negative where they lie lower. A reaction's top is its highest saddle, or what stands in for one, and its products may lie higher still. Its barrier is that top above the whole molecule's bound state, as it's given. No barrier was searched between that state and the gas or a path's start, so the desorption barrier is taken as the binding's size. A reaction's values are those of the site where its path was followed, and its product may lie lower at another. A table of the fastest reaction's rates takes each method's own fastest at each temperature. A star marks what is bound to the surface, and ·H a molecule or ligand that has taken up a hydrogen.", "rates": {"about": "Rates are by transition-state theory, from each named method's energies on r²SCAN+rVV10's structures, with a value for each temperature. The spread is the range of the methods' logarithms. rev-vdW-DF2 and optB88-vdW are close kin, so their agreement shows little. Gases are ideal, with their translation, rigid rotation, symmetry number and spin. Calculated vibrations are r²SCAN+rVV10's harmonic ones, of the whole molecule and of the surface's light atoms that it engages. A small imaginary one counts as real, and any under 50 cm⁻¹ is raised to that. Estimated vibrations come from a rule of ours, which turns a gas's rigid motions into soft vibrations and is fitted to calculated ones, so their prefactors are only typical ones. On 919 calculated states, most of them outside that fit, it misses the free energy's thermal part by 12% on average (about 13-fold in a rate at 280 °C), and by far more with bulky ligands, so it's shifted to match a like calculated state where there is one. Every site is taken to cover 0.2 nm², to match the calculated one, to ignore its neighbours and to trap each molecule that strikes it while it's empty. Desorption follows from that by detailed balance. “At once” marks a constant over kT/h, about 10¹³ s⁻¹, where this theory fails and no spread is given. A reaction's rate is how fast an unreacted site is converted for good, if that were its only reaction. A product can fall back until its by-product leaves, or until a further step uses it up, which is assumed to take a second. Only the time that a site spends unreacted is counted, unless a reaction's note says otherwise, so a rate can exceed that step's. An H atom that splits off an arriving molecule on a metal is assumed not to return. The rate includes the wait for a molecule, so it can't exceed the collisions, and methods that all reach that limit may still differ on the barrier. Tunnelling, other conformers and a weakly bound molecule's free gliding are left out, so the spread isn't the whole error. These are single steps on an ideal face, and not rates of growth.", "celsius": [150, 250, 350], "pressures_Pa": {"precursor": 10, "co-reactant": 100}}, "surfaces": {"Ru(0001)": {"is": "bare Ru(0001)", "work_function_eV": {"r²SCAN+rVV10": 5.15}}, "H-terminated cristobalite": {"is": "α-cristobalite SiO₂(101) with 4.9 Si–H per nm²", "slab's_band_edges_from_the_vacuum_eV": {"r²SCAN+rVV10": {"highest_filled": -8.14, "lowest_empty": -0.74}, "HSE06-D3(BJ)": {"highest_filled": -8.93, "lowest_empty": -0.38}}}}, "precursor_on_the_clean_surfaces": {"Ru(0001)": {"cell": "1.01 nm², 64 atoms before the gas, 3×3 k-points and 540 eV", "doubts": ["Some of these results are doubtful; see the notes after them."], "whole_molecule": {"held_by": "9 bonds between its O and the face's Ru and 1 bond between its Ru and the face's Ru", "shortest_distances_Å": {"its O to the face's Ru": 2.13, "its Ru to the face's Ru": 2.78}, "its_most_stretched_bond": "Ru–O, by 17%", "bader_charge_of_the_bound_molecule_e": -1.9, "binding_energy_eV": {"r²SCAN+rVV10": -4.76, "rev-vdW-DF2": -4.09, "optB88-vdW": -4.15, "spread": "0.67 eV (14%)"}, "vibrations": "calculated", "desorption": {"log10_prefactor_per_second_at_250_C": 16.8, "log10_rate_constant_per_second": {"r²SCAN+rVV10": [-39.2, -28.5, -21.2], "rev-vdW-DF2": [-31.1, -21.9, -15.7], "optB88-vdW": [-31.9, -22.5, -16.2], "spread": [8.1, 6.6, 5.5]}}}, "fastest_reaction_by_r²SCAN+rVV10_at_250_C": {"equation": "RuO₄ → RuO₃* + O*", "doubts": ["Some of these results are doubtful; see the notes after them."], "sort": "scission of its Ru–O bond", "lengths_at_its_top_Å": {"Ru–O, parting": 2.31}, "bader_charge_of_the_gas's_atoms_at_its_end_e": -2.4, "barrier_eV": "Its top lies below the bound state that is given.", "top_eV": {"r²SCAN+rVV10": -5.26, "rev-vdW-DF2": -4.54, "optB88-vdW": -4.56, "spread": "0.72 eV (14%)"}, "reaction_energy_eV": {"r²SCAN+rVV10": -5.64, "rev-vdW-DF2": -4.83, "optB88-vdW": -4.86, "spread": "0.81 eV (14%)"}, "vibrations": "calculated", "notes_on_the_results": {"doubts": ["One of its bonds parts where no saddle was located, so its saddle is that of another stage.", "Its reaction energy is that of a lower form of the product, to which no way was calculated."]}}, "log10_rate_of_the_fastest_reaction_per_site_per_second": {"r²SCAN+rVV10": [4.3, 4.3, 4.2], "rev-vdW-DF2": [4.3, 4.3, 4.2], "optB88-vdW": [4.3, 4.3, 4.2], "spread": [0.0, 0.0, 0.0]}, "notes_on_the_results": {"doubts": ["The search for poses also met a reacted state (RuO₄ → RuO₂* + O* + O*) at about -6.7 eV in r²SCAN+rVV10, below the bound molecule and every product on the surface that is given. No path to it is given, so the molecule may be held more firmly than these values and rates suggest.", "One of its paths starts from a minimum at about -5.3 eV in r²SCAN+rVV10, which lies below the bound molecule but wasn't counted as whole. A molecule that settles there is held more firmly, and may face higher barriers, than is given."]}}, "H-terminated cristobalite": {"cell": "1.63 nm², 104 atoms before the gas, 1×1 k-points and 540 eV", "doubts": ["Some of these results are doubtful; see the notes after them."], "whole_molecule": {"held_by": "no bond or hydrogen bond, going by distances", "shortest_distances_Å": {"its Ru to the face's O": 3.31}, "bader_charge_of_the_bound_molecule_e": -0.03, "binding_energy_eV": {"r²SCAN+rVV10": -0.33, "rev-vdW-DF2": -0.24, "optB88-vdW": -0.36, "HSE06-D3(BJ)": -0.38, "ωB97M-V": -0.32, "spread": "0.14 eV (42%)"}, "vibrations": "calculated", "desorption": {"log10_prefactor_per_second_at_250_C": 15.0, "log10_rate_constant_per_second": {"r²SCAN+rVV10": [12.3, 12.8, "at once"], "rev-vdW-DF2": ["at once", "at once", "at once"], "optB88-vdW": [11.9, 12.5, 12.9], "HSE06-D3(BJ)": [11.7, 12.4, 12.8], "ωB97M-V": [12.4, 12.9, "at once"]}}}, "fastest_reaction_by_r²SCAN+rVV10_at_250_C": {"equation": "Si–H* + RuO₄ → Si–(RuO₄·H)*", "sort": "addition of the face's Si–H to its oxo ligand", "lengths_at_its_top_Å": {"Si–H, parting": 1.59, "H–O, forming": 1.52, "O–Si, forming": 2.38}, "bader_charge_of_the_gas's_atoms_at_its_end_e": -1.43, "barrier_eV": {"r²SCAN+rVV10": 0.45, "rev-vdW-DF2": 0.39, "optB88-vdW": 0.44, "HSE06-D3(BJ)": 0.42, "ωB97M-V": 0.56, "spread": "0.17 eV (38%)"}, "top_eV": {"r²SCAN+rVV10": 0.12, "rev-vdW-DF2": 0.15, "optB88-vdW": 0.07, "HSE06-D3(BJ)": 0.04, "ωB97M-V": 0.24, "spread": "0.20 eV (167%)"}, "reaction_energy_eV": {"r²SCAN+rVV10": -3.21, "rev-vdW-DF2": -2.73, "optB88-vdW": -2.87, "HSE06-D3(BJ)": -4.0, "ωB97M-V": -4.5, "spread": "1.77 eV (55%)"}, "vibrations": "calculated", "log10_prefactor_per_second_at_250_C": 11.9}, "log10_rate_of_the_fastest_reaction_per_site_per_second": {"r²SCAN+rVV10": [-0.8, -0.5, -0.2], "rev-vdW-DF2": [-1.2, -0.8, -0.5], "optB88-vdW": [-0.3, -0.1, 0.1], "HSE06-D3(BJ)": [0.1, 0.3, 0.4], "ωB97M-V": [-2.3, -1.7, -1.2], "spread": [2.4, 2.0, 1.6]}, "other_reactions": [{"equation": "RuO₄ → RuO₃(H)* + O(H)*, with what it took from the face in brackets", "no_result": "DFT followed it, but its top, its product or its rate was unsound, so its values are left out. As calculated it wasn't clearly faster than those that are given, though it might be."}], "notes_on_the_results": {"doubts": ["The search for poses also met a reacted state (RuO₄ → RuO₄(H₂)*, with what it took from the face in brackets) at about -4.9 eV in r²SCAN+rVV10, below the bound molecule and every product on the surface that is given. No path to it is given, so the molecule may be held more firmly than these values and rates suggest."]}}}, "co_reactant_on_the_clean_surface": {"Ru(0001)": {"cell": "1.01 nm², 64 atoms before the gas, 3×3 k-points and 510 eV", "doubts": ["Some of these results are doubtful; see the notes after them."], "whole_molecule": {"held_by": "2 bonds between its H and the face's Ru", "shortest_distances_Å": {"its H to the face's Ru": 1.7}, "its_most_stretched_bond": "H–H, by 28%", "bader_charge_of_the_bound_molecule_e": -0.07, "binding_energy_eV": {"r²SCAN+rVV10": -0.68, "rev-vdW-DF2": -0.51, "optB88-vdW": -0.43, "spread": "0.25 eV (37%)"}, "vibrations": "calculated", "desorption": {"log10_prefactor_per_second_at_250_C": 14.7, "log10_rate_constant_per_second": {"r²SCAN+rVV10": [7.1, 8.5, 9.5], "rev-vdW-DF2": [9.1, 10.2, 10.9], "optB88-vdW": [10.1, 11.0, 11.6], "spread": [3.0, 2.5, 2.1]}}}, "fastest_reaction_by_r²SCAN+rVV10_at_250_C": {"equation": "H₂ → H* + H*", "doubts": ["Some of these results are doubtful; see the notes after them."], "sort": "scission of its H–H bond", "lengths_at_its_top_Å": {"H–H, parting": 1.17}, "bader_charge_of_the_gas's_atoms_at_its_end_e": -0.56, "barrier_eV": {"r²SCAN+rVV10": 0.02, "rev-vdW-DF2": 0.03, "optB88-vdW": 0.04, "spread": "0.02 eV"}, "top_eV": {"r²SCAN+rVV10": -0.66, "rev-vdW-DF2": -0.48, "optB88-vdW": -0.38, "spread": "0.28 eV (42%)"}, "reaction_energy_eV": {"r²SCAN+rVV10": -1.38, "rev-vdW-DF2": -1.17, "optB88-vdW": -1.04, "spread": "0.34 eV (25%)"}, "vibrations": "calculated", "notes_on_the_results": {"doubts": ["By r²SCAN+rVV10 at 250 °C its H could return within a second, so its rate holds only if that H is carried off."]}}, "log10_rate_of_the_fastest_reaction_per_site_per_second": {"r²SCAN+rVV10": [6.3, 6.2, 6.2], "rev-vdW-DF2": [6.3, 6.2, 6.2], "optB88-vdW": [6.3, 6.2, 6.2], "spread": [0.0, 0.0, 0.0]}, "notes_on_the_results": {"doubts": ["The bound molecule has a bond far longer than in the gas (H–H, by 28%), so it's only loosely called whole."]}}}, "comparison": {"about": "These are calculated steps on ideal slabs, and no forecast of whether or where a film grows, even where the methods agree. A rule that we built on such steps called 22 of 50 published cases of selective deposition rightly (44%), where always saying “no selectivity” gets 25. What follows comes from the same states as the rates above. The precursor's uptake is how often an empty site gains it for at least a second. Where the bound molecule stays that long, every collision is assumed to count, less any that a calculated saddle before that state turns back. Otherwise it's the collisions times the chance of its likeliest reaction that leaves its central atom there. It has a range where a product can fall back or carry that atom off, or where the whole molecule, if it ignored its neighbours, would fill most sites but leaves within a second, as the further step that uses that state up takes a second or no time. Where r²SCAN+rVV10 has a by-product leave within that second, its calculated exit is the further step, and gives no range.", "log10_of_the_precursor's_uptake_on_Ru(0001)_over_that_on_H-terminated cristobalite": {"r²SCAN+rVV10": [5.1, 4.8, 4.5], "rev-vdW-DF2": [5.5, 5.1, 4.7], "optB88-vdW": [4.6, 4.3, 4.1], "spread": [0.9, 0.8, 0.6]}, "at_250_C": "By r²SCAN+rVV10, on Ru(0001) the precursor binds by 4.8 eV and stays, and is assumed to be taken up at every collision, which is an upper limit, as any barrier on its way in is left out. On H-terminated cristobalite the precursor is taken up by reacting (Si–H* + RuO₄ → Si–(RuO₄·H)*), at about 10^0 s⁻¹. On H-terminated cristobalite a reaction whose path wasn't found could be faster. Its calculated uptake is at least tenfold faster on Ru(0001) by all 3 methods."}}